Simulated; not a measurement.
{"formula": "Pt3Ag5", "space_group": "C2/m", "property": "plasma frequency and Fermi velocity", "method": {"name": "r²SCAN", "program": "The DFT code and BoltzTraP2 26.3.1", "known_error": "In our tests on 28 metals, its plasma frequencies missed the measured ones by 13% in the median and were mostly too high, most of all in the magnets Fe and FeSn, at 1.7 and 2.6 times the measured."}, "notes": ["BoltzTraP2 interpolated the bands from 8798 irreducible k-points. The sums over the Fermi surface are at 300 K, without spin–orbit coupling. The plasma frequency is Drude's, unscreened. All electrons are taken to have one mean free path λ, which isn't calculated. Correlations that make electrons heavier are left out."], "caution": "The crystal's structure or ground state is in some doubt; see the notes after the results.", "structure": {"cell": {"a": 9.39, "b": 2.819, "c": 10.033, "beta": 99.69}, "sites": [["Pt", "2a", 0, 0, 0], ["Pt", "4i", 0.2592, 0, 0.8824], ["Ag", "2c", 0, 0, 0.5], ["Ag", "4i", 0.2454, 0, 0.3697], ["Ag", "4i", 0.4916, 0, 0.2456]], "relaxed_in": "r²SCAN", "starting_structure": "a calculated one from the Alexandria database"}, "values": {"plasma_frequency_eV": 5.28, "rms_fermi_velocity_1e5_m_per_s": 5.52, "resistivity_times_mean_free_path_1e-16_ohm_m2": 11.1, "lowest_plasma_frequency_eV": 4.54, "highest_plasma_frequency_eV": 6.23, "resistivity_times_mean_free_path_along_best_axis_1e-16_ohm_m2": 7.95, "resistivity_times_mean_free_path_along_worst_axis_1e-16_ohm_m2": 15.8}, "ground_state": {"method": "r²SCAN", "program": "dft", "energy_above_hull_meV_per_atom": 43, "magnetic_order": "none"}, "notes_on_the_results": {"notes": ["The plasma frequency is 6.23 eV along b, 4.93 at 2° from [10−1] and 4.54 at 6° from [101], with a root mean square of 5.28. On their own k-mesh, these sums have 0.57 states per eV and atom at the Fermi level.", "The resistivity times λ is 7.95 × 10⁻¹⁶ Ω m² along b, 12.4 at 12° from a and 15.8 at 12° from the normal to the ab plane, with a harmonic mean of 11.1.", "The remaining notes are on the crystal's structure and ground state.", "Another structure of this formula, one from Alexandria in space group R-3m, lies 27 meV per atom below the crystal."]}, "run_times": {"this_property": ["r²SCAN single point with band energies, 21 runs (8 atoms, 384 k-points): from 11 s (bands at 148 k-points) to 37 s (bands at 320 k-points) on 16 vCPUs, summing to 7.6 min.", "BoltzTraP2, band interpolation and Boltzmann transport, 3 runs (8 atoms, 9 bands): from 15 s (148 irreducible k-points) to 17 s (1,130 irreducible k-points) on 4 vCPUs (Intel Xeon), summing to 47 s.", "BoltzTraP2, band interpolation and Boltzmann transport, 2 runs (8 atoms, 9 bands): 64 s (3,222 irreducible k-points) and 2.7 min (8,798 irreducible k-points) on 32 vCPUs (AMD EPYC).", "Together these used 4.1 vCPU-hours."]}}